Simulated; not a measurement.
{"formula": "Ba4As3", "space_group": "I-43d", "property": "magnetic ground state among collinear orders", "method": {"name": "r²SCAN+rVV10", "program": "dft", "known_error": "On metals with no moment on V to Ni or in an f shell in our tests, it told rightly whether a magnet has a net moment or is an antiferromagnet in 4 of 7, gave moments to 7 of 18 that have no magnetic order, and made weak magnets' moments several times too large. Its competing phases and elements may have used any of our builds. Put on one zero, their energies agreed within 0.13 meV per atom in nine of ten, but about one magnetic run in fifty ended in another state."}, "notes": ["The moments are spins alone, and a site's is that within a sphere whose radius is about 0.4 of its atom's shortest bond.", "This is the lowest state found from six collinear starts."], "caution": "Some of these results are doubtful; see the notes after them.", "structure": {"cell": {"a": 9.913}, "sites": [["Ba", "16c", 0.0712, 0.0712, 0.0712], ["As", "12a", 0.375, 0, 0.25]], "relaxed_in": "r²SCAN+rVV10", "starting_structure": "a calculated one from the Materials Project"}, "values": {"magnetic_order": "ferromagnetic", "kind_of_order_is_decided_in_this_method": false, "net_moment_μB_per_formula_unit": 0.34, "magnetisation_T": 0.016, "site_moments_μB": {"As": 0.08}, "spin_polarisation_at_fermi_level_percent": -20}, "ground_state": {"method": "r²SCAN+rVV10", "program": "dft", "energy_above_hull_meV_per_atom": 42}, "notes_on_the_results": {"notes": ["Its moments are too faint for the states to be ranked, so the kind of order isn't decided.", "The polarisation is averaged over about 0.1 eV, and is negative since it favours the minority spin.", "DFT often gives a metal weak moments that the real one lacks, so this one's may not be real."]}}